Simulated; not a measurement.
{"formula": "AgV4S8", "space_group": "Pm", "property": "magnetic ground state among collinear orders", "method": {"name": "r²SCAN+rVV10", "program": "dft", "known_error": "On metals of V to Ni other than oxides and halides in our tests, it told rightly whether a magnet has a net moment or is an antiferromagnet in 82 of 96, made strong magnets' net moments 14% too large on average, and gave moments to 13 of 22 that have no magnetic order. Its competing phases and elements may have used any of our builds. Put on one zero, their energies agreed within 0.13 meV per atom in nine of ten, but about one magnetic run in fifty ended in another state."}, "notes": ["The moments are spins alone, and a site's is that within a sphere whose radius is about 0.4 of its atom's shortest bond.", "A label such as V1 counts that element's sites, in the structure's order.", "Plain r²SCAN's moments in the antiferromagnetic metals that we tested were about right where the measured ones are large, but 1 to 2 μB too high where those are about 2 μB or less. Plain r²SCAN also gives moments, small or large, to many metals that have no magnetic order.", "Without a U, r²SCAN+rVV10 can turn an insulating sulfide or selenide with moments into a metal, as r²SCAN did GaV₄S₈ in our tests, though most such metals had no gap in HSE06 either."], "caution": "Some of these results are doubtful; see the notes after them.", "values": {"magnetic_order": "antiferromagnetic", "kind_of_order_is_decided_in_this_method": true, "net_moment_μB_per_formula_unit": 0.0, "site_moments_μB": {"V1": [0.81, -0.81], "V2": [0.67, -0.67], "V3": [0.74, -0.74], "V4": [0.86, -0.86], "S3": [0.05, -0.05], "S4": [0.05, -0.05], "S7": [0.05, -0.05], "S8": [0.06, -0.06]}, "list_of_orders": [{"order": "the ground state's order (spins opposed in all of the V2–V4 pairs at 3.12 Å, all of the V1–V3 pairs at 3.13 Å, none of the V1–V2 pairs at 5.84 Å and none of the V2–V3 pairs at 7.39 Å)", "energy_meV_per_magnetic_atom": -24}, {"order": "spins opposed in all of the V2–V4 pairs at 3.12 Å, all of the V1–V3 pairs at 3.13 Å, none of the V1–V2 pairs at 5.84 Å and all of the V2–V3 pairs at 7.39 Å", "energy_meV_per_magnetic_atom": -24}, {"order": "spins opposed in all of the V2–V4 pairs at 3.12 Å, all of the V1–V3 pairs at 3.13 Å, all of the V1–V2 pairs at 5.84 Å and all of the V2–V3 pairs at 7.39 Å", "energy_meV_per_magnetic_atom": -22}, {"order": "parallel spins", "energy_meV_per_magnetic_atom": 0}]}, "structure": {"cell": {"a": 5.556, "b": 3.195, "c": 13.135, "beta": 97.98}, "sites": [["Ag", "1a", 0, 0, 0], ["V", "1a", 0.0786, 0, 0.2584], ["V", "1a", 0.228, 0, 0.7065], ["V", "1b", 0.5659, 0.5, 0.2573], ["V", "1b", 0.7135, 0.5, 0.7061], ["S", "1a", 0.372, 0, 0.1425], ["S", "1a", 0.4447, 0, 0.3697], ["S", "1a", 0.8512, 0, 0.597], ["S", "1a", 0.9239, 0, 0.8168], ["S", "1b", 0.3481, 0.5, 0.5938], ["S", "1b", 0.4239, 0.5, 0.8217], ["S", "1b", 0.8667, 0.5, 0.1452], ["S", "1b", 0.9418, 0.5, 0.3677]], "relaxed_in": "r²SCAN+rVV10", "starting_structure": "a guess, made by putting other elements into another crystal's structure, and relaxing or resizing it with learned potentials"}, "ground_state": {"method": "r²SCAN+rVV10", "program": "dft", "energy_above_hull_meV_per_atom": 21}, "notes_on_the_results": {"notes": ["By their coarse meshes of k-points, the list's energies can be several meV off.", "Another structure of this formula, one from Alexandria in space group C2/m, lies 9 meV per atom below the crystal.", "Spins are opposed in all of the V2–V4 pairs at 3.14 Å and in all of the V1–V3 pairs at 3.15 Å.", "This is the lowest state found from 37 collinear starts. The list's distances and energies, per V, are from rougher runs with fewer k-points, on the structure relaxed from parallel spins. With the two compared states relaxed and with the full k-points, this state lies 26 meV per V below parallel spins. The list leaves out further states, from −22 up."]}}